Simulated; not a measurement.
{"formula": "BaSr3Ti4O12", "space_group": "P4/mmm", "property": "band gap under pressure", "method": {"name": "r²SCAN, from cells of slightly less and more volume with the shape and atoms relaxed, at 0 K", "program": "dft", "known_error": "In our tests of r²SCAN on nine mostly stiff crystals without moments, the gap's dE/d ln V was on average 1.0 eV from the measured one and its dE/dP 7 meV per GPa, though a soft crystal's error per GPa can be many times that."}, "notes": ["The remaining notes are on the crystal's structure and ground state.", "The gap in r²SCAN is typically 20 to 30% too narrow, by our tests."], "caution": "Some of these results are doubtful; see the notes after them.", "structure": {"cell": {"a": 3.929, "c": 15.716}, "sites": [["Ba", "1a", 0, 0, 0], ["Sr", "1b", 0, 0, 0.5], ["Sr", "2g", 0, 0, 0.2524], ["Ti", "2h", 0.5, 0.5, 0.1288], ["Ti", "2h", 0.5, 0.5, 0.3762], ["O", "1c", 0.5, 0.5, 0], ["O", "1d", 0.5, 0.5, 0.5], ["O", "2h", 0.5, 0.5, 0.2522], ["O", "4i", 0, 0.5, 0.1305], ["O", "4i", 0, 0.5, 0.3762]], "relaxed_in": "r²SCAN", "starting_structure": "a calculated one from the Materials Project"}, "values": {"gap_slope_with_pressure_meV_per_GPa": 11.4, "gap_slope_with_log_volume_eV": -2.14, "least_direct_gap_slope_with_log_volume_eV": null, "hydrostatic_bulk_modulus_GPa": 187}, "ground_state": {"method": "r²SCAN", "program": "dft", "energy_above_hull_meV_per_atom": 4, "band_gap_eV": 2.22, "magnetic_order": "none"}, "notes_on_the_results": {"notes": ["With 2% less and more volume (steps of 0.02 in ln V), and the shape and atoms relaxed, the pressure changes by +3.90 and −3.57 GPa, which is a bulk modulus of 187 GPa. Each 1% of volume changes a by 0.33% and c by 0.34%.", "The r²SCAN gap changes by +43 meV when squeezed and by −43 meV when stretched, so dE/d ln V is −2.14 eV and dE/dP is 11.4 meV per GPa.", "The least direct gap is given no slope, since the cell folds the bands of a smaller one.", "Its elastic constants didn't settle whether the structure is mechanically stable, and these results are for it with its symmetry kept."]}, "run_times": {"this_property": ["r²SCAN relaxation in a fixed cell, 5 runs (20 atoms, 196 k-points): from 10 s (3 steps) to 14 s (5 steps) on 16 vCPUs (AMD EPYC), summing to 57 s.", "r²SCAN single point with band energies, 3 runs (20 atoms, 32 k-points, bands at 30 k-points): 14 s each on 4 vCPUs (Intel Xeon), summing to 42 s.", "Together these used 18 vCPU-minutes."]}}